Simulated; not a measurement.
{"formula": "BaLa2CrO5", "space_group": "Immm", "property": "magnetic ground state among collinear orders", "method": {"name": "r²SCAN+U (U = 1 eV on Cr)", "program": "dft", "known_error": "On oxides and halides with a U in our tests, it told rightly whether a magnet has a net moment or is an antiferromagnet in 158 of 184, missed measured ordered moments by 0.3 μB on average, and gave an order to 10 of 11 that really have none. Its competing phases and elements may have used one too. Put on one zero, their energies agreed within 0.13 meV per atom in nine of ten, but about one magnetic run in fifty ended in another state."}, "notes": ["The moments are spins alone, and a site's is that within a sphere whose radius is about 0.4 of its atom's shortest bond.", "In our tests on oxides, the gap in r²SCAN with a U missed measured ones by 0.5 eV on average, and was about as often too wide as too narrow."], "caution": "Some of these results are doubtful; see the notes after them.", "structure": {"cell": {"a": 3.87, "b": 6.067, "c": 12.182}, "sites": [["Ba", "2a", 0, 0, 0], ["La", "4j", 0.5, 0, 0.2956], ["Cr", "2c", 0.5, 0.5, 0], ["O", "2d", 0.5, 0, 0.5], ["O", "8l", 0, 0.2446, 0.3545]], "relaxed_in": "r²SCAN+U (U = 1 eV on Cr)", "starting_structure": "a guess, made by putting other elements into a structure that a learned potential had relaxed, and scaling its cell"}, "values": {"magnetic_order": "antiferromagnetic", "kind_of_order_is_decided_in_this_method": true, "net_moment_μB_per_formula_unit": 0.0, "site_moments_μB": {"Cr": [2.93, -2.93]}, "list_of_orders": [{"order": "the ground state's order (spins opposed in all of the Cr–Cr pairs at 3.89 Å, all at 6.06 Å and half at 7.07 Å)", "energy_meV_per_magnetic_atom": -83}, {"order": "spins opposed in all of the Cr–Cr pairs at 3.89 Å, none at 6.06 Å and half at 7.07 Å", "energy_meV_per_magnetic_atom": -82}, {"order": "spins opposed in none of the Cr–Cr pairs at 3.89 Å, all at 6.06 Å and half at 7.07 Å", "energy_meV_per_magnetic_atom": -1.2}, {"order": "spins opposed in none of the Cr–Cr pairs at 3.89 Å, none at 6.06 Å and all at 7.07 Å", "energy_meV_per_magnetic_atom": -0.5}, {"order": "parallel spins", "energy_meV_per_magnetic_atom": 0}]}, "ground_state": {"method": "r²SCAN+U", "program": "dft", "energy_above_hull_meV_per_atom": 112}, "notes_on_the_results": {"notes": ["By their coarse meshes of k-points, the list's energies can be several meV off.", "The lowest calculated mixture of competing phases rests on the fitted energy of Cr, with which that metal's compounds are usually off by 0.1 eV for each of its atoms, and seldom by over 0.3. Alloys and other metal-rich compounds of Cr are left out in r²SCAN+U, and one of them might lower the mixture.", "Spins are opposed in all of the Cr–Cr pairs at 3.87 Å. The spins form alternating (110) layers, 3.3 Å apart. The pairs that O bridges at over 140° are Cr–O–Cr at 3.87 Å (180°), all opposed.", "This is the lowest state found from six collinear starts. The list's distances and energies, per Cr, are from rougher runs with fewer k-points, on the structure relaxed from parallel spins. With the two compared states relaxed and with the full k-points, this state lies 86 meV per Cr below parallel spins. The list leaves out the state without moments, which lies at +1992.", "The electrons with a U may settle in several states, and this is the lowest that a search found in this cell."]}}